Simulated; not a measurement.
{"formula": "PbAcO2I", "space_group": "P2_1/m", "property": "spin–orbit splittings at the band edges", "method": {"name": "r²SCAN with spin–orbit coupling", "program": "dft", "known_error": "In our tests on 11 semiconductors with no atom heavier than tellurium, r²SCAN's split-off energies were typically 5% under the measured ones (in Carrier and Wei, arXiv:cond-mat/0403409), while its gaps are usually too narrow, and its spin splittings have had only one test against measurement (Sakano et al., arXiv:1205.3005)."}, "notes": ["The bands, and so the gap, were made self-consistent with spin–orbit coupling, with no atom moved.", "The crystal has an inversion, which with time reversal keeps every level twofold, so no band's spins are split.", "Coordinates of k are in the reciprocal axes of the conventional cell.", "The remaining notes are on the crystal's structure and ground state.", "The gap in r²SCAN+rVV10 is typically 20 to 30% too narrow, by our tests.", "With spin–orbit coupling a gap in r²SCAN+rVV10 is usually too narrow, so it needn't be nearer the real one than the gap without."], "structure": {"cell": {"a": 7.786, "b": 4.296, "c": 8.392, "beta": 106.35}, "sites": [["Pb", "2e", 0.1481, 0.25, 0.416], ["Ac", "2e", 0.1635, 0.25, 0.9164], ["O", "2e", 0.0061, 0.25, 0.6239], ["O", "2e", 0.9849, 0.25, 0.118], ["I", "2e", 0.5499, 0.25, 0.7825]], "relaxed_in": "r²SCAN+rVV10", "starting_structure": "a calculated one from the Alexandria database"}, "values": {"r²SCAN_gap_without_the_coupling_eV": 3.32, "r²SCAN_gap_with_the_coupling_eV": 3.12, "valence_top_at": "zone-boundary point k = (0.5, 0, −0.5)", "conduction_bottom_at": "zone-boundary point k = (0, 0, 0.5)", "valence_spin_splitting_meV": 0, "valence_spin_splitting_coefficient_α_eV_Å": 0, "conduction_spin_splitting_meV": 0, "conduction_spin_splitting_coefficient_α_eV_Å": 0}, "ground_state": {"method": "r²SCAN+rVV10", "program": "dft", "energy_above_hull_meV_per_atom": 47, "magnetic_order": "none"}, "notes_on_the_results": {"notes": ["Without the coupling, neither edge is a threefold level that lies clear of the other bands, so no split-off energy is given."]}, "run_times": {"this_property": ["r²SCAN single point, 2 runs (10 atoms): 13 s (36 k-points) and 34 s (144 k-points) on 4 vCPUs (Intel Xeon).", "r²SCAN single point with band energies (10 atoms, 36 k-points, bands at 97 k-points): 17 s on 16 vCPUs (Intel Xeon).", "r²SCAN single point with band energies, 2 runs (10 atoms, 36 k-points): 15 s (bands at 11 k-points) and 21 s (bands at 33 k-points) on 4 vCPUs (Intel Xeon).", "r²SCAN+SOC single point with band energies (10 atoms, 36 k-points, with a search for the band edges over many further k-points): 8.5 min on 16 vCPUs (Intel Xeon).", "Together these used 2.4 vCPU-hours."]}}